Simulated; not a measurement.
{"material": "amorphous Sn₅₃Ga₂₆In₂₁ oxide", "family": "amorphous oxide semiconductors", "design": {"base": "Sn", "second": "In", "second_percent": 21, "third": "Ga", "third_percent": 26, "fourth": null, "fourth_percent": 0}, "nominal_atomic_percent": {"Ga": 9.4, "In": 7.59, "O": 63.83, "Sn": 19.17}, "method": "One cell of this glass, which learned potentials quenched from the melt and DFT then relaxed. One cell's values scatter about the glass's. Springs kept the hot anions from pairing. So fast a quench leaves more disorder than a real glass has, and the composition may really crystallise or unmix. VASP then calculated the cells in r²SCAN+rVV10 at one k-point, without spin. A cell counts as relaxed if no force is over 0.15 eV/Å. A learned potential proposes how the ions follow a strain or a field, and directions in which it slides are pinned. That can leave one cell's modulus a fifth too high. The moduli are Voigt's averages, an upper bound. Neighbours are counted within 1.32 times the cation's usual distance to its three nearest anions, and their means are over the cations. The mean bond length averages each kind of bond's median. The formation energy is from the elements' crystals and molecules, whose runs had their own cutoff and k-meshes, with no correction. The electrons' responses are plain r²SCAN's. ε∞ is from our DFT code, by perturbation theory on a 3×3×3 mesh, with the cells as VASP had relaxed them. The ions' part of κ is VASP's, with Born charges from a finite field at one k-point. The spectrum is VASP's, of independent electrons on a 3×3×3 mesh, with the empty bands raised by HSE06's shift. Tauc's line is fitted where α is 30,000 to 200,000 per cm, and no gap is given where it ends well below the cells' lowest transitions. The index is at 633 nm, from our DFT code's ε∞, with that spectrum's dispersion.", "check_against_measurements": {"summary": "Against measurements on dense films and bulk glasses of oxides and oxynitrides, this method's mean error, and its root-mean-square error in a change, were: density 1% low and 5% (45 cases); Young's modulus 18% low and 21% (29 cases); index 1% high and 3% (34 cases); dielectric constant κ 3% low and 37% (76 cases); Tauc gap 13% low and 23% (31 cases, and 1 with no value). Over amorphous materials of all sorts, they were 1% high and 2% for 50 bond lengths, and 1% high and 13% for 53 coordination numbers. No formation energy or thermal conductivity was compared. Those cases had ε∞ from VASP's finite field at one k-point, so the index and κ with our DFT code's ε∞ haven't been compared with measurements.", "properties": {"density": {"bar": "met", "least_change_taken_as_resolved": "12%"}, "Young's modulus": {"bar": "missed, with an error in a change of 21% (23% among films), against a bar of 11% and 64% for predicting no change", "least_change_taken_as_resolved": "26%"}, "refractive index": {"bar": "missed, with an error in a change of 4.1% among films, against a bar of 3.5% and 19% for predicting no change", "least_change_taken_as_resolved": "7%"}, "dielectric constant κ": {"bar": "missed, with an error in a change of 37% (45% among films), against a bar of 15% and 90% for predicting no change", "least_change_taken_as_resolved": "57%"}, "mean bond length": {"bar": "missed, with an error in a change of 2.7% among films, against a bar of 2% and 22% for predicting no change", "least_change_taken_as_resolved": "4%"}, "mean coordination number": {"bar": "missed, with an error in a change of 13% (15% among films), against a bar of 10% and 69% for predicting no change", "least_change_taken_as_resolved": "17%"}}}, "atoms_in_the_cell": {"Ga": 10, "In": 8, "O": 65, "Sn": 19}, "density_g_per_cm3": 6.498, "youngs_modulus_gpa": 104.264, "mean_coordination": 5.486, "mean_bond_length_angstrom": 2.046, "formation_energy_ev_per_atom": -1.824, "static_dielectric_constant": 16.172, "refractive_index": 2.127, "bulk_modulus_gpa": 117.58, "shear_modulus_gpa": 38.553, "electronic_dielectric_constant": 4.301, "hse06_gap_between_levels_at_gamma_ev": 2.311, "failures": [], "structure_from_the_learned_potential": {"cubic_cell_side_angstrom": 10.798, "positions_angstrom": {"Ga": [[8.044, 10.025, 9.366], [1.049, 6.386, 7.909], [9.187, 7.423, 3.241], [0.75, 9.197, 4.005], [3.083, 2.285, 5.666], [0.882, 4.001, 6.335], [7.406, 10.171, 3.969], [6.339, 6.197, 7.342], [2.383, 9.008, 1.051], [10.128, 1.527, 9.096]], "In": [[8.948, 8.475, 6.711], [0.627, 9.275, 9.077], [10.535, 6.81, 0.515], [5.88, 7.258, 3.319], [4.095, 3.98, 8.359], [7.578, 7.042, 10.328], [3.877, 9.966, 3.936], [2.911, 0.85, 9.347]], "O": [[4.323, 5.324, 10.088], [7.47, 10.211, 0.279], [8.207, 10.144, 5.627], [0.08, 0.08, 4.514], [8.638, 5.435, 0.391], [5.159, 4.824, 6.771], [1.233, 2.212, 6.443], [3.441, 1.01, 2.713], [1.602, 9.079, 5.684], [7.217, 3.221, 0.471], [4.559, 2.808, 4.628], [2.029, 10.352, 7.995], [1.547, 3.632, 1.038], [2.857, 0.519, 5.254], [4.872, 7.278, 7.882], [5.068, 0.499, 9.54], [8.431, 0.337, 2.758], [5.771, 0.206, 4.017], [8.215, 8.363, 8.735], [10.694, 7.905, 7.777], [9.224, 2.25, 5.134], [2.384, 7.736, 8.612], [0.015, 4.639, 4.751], [2.702, 5.259, 3.025], [3.097, 7.016, 0.835], [6.126, 3.051, 8.919], [2.004, 4.492, 8.188], [4.673, 9.851, 6.707], [4.971, 8.969, 2.291], [6.851, 3.145, 3.374], [2.202, 9.203, 2.864], [6.541, 1.847, 6.211], [10.759, 6.26, 2.444], [10.224, 8.896, 2.783], [2.179, 0.21, 0.411], [9.886, 3.242, 10.141], [3.509, 2.746, 10.032], [9.586, 3.468, 2.451], [1.097, 2.513, 3.391], [1.085, 1.942, 9.285], [10.165, 0.221, 7.441], [5.65, 0.957, 1.233], [3.889, 1.998, 7.403], [4.59, 3.354, 1.578], [6.011, 5.853, 1.687], [0.608, 5.839, 9.787], [7.828, 4.317, 6.213], [7.606, 6.924, 6.24], [9.776, 10.642, 9.991], [8.215, 5.8, 3.534], [3.666, 9.265, 10.493], [2.6, 4.098, 5.594], [5.336, 5.446, 4.287], [9.892, 7.442, 5.016], [5.83, 8.029, 10.462], [7.31, 5.588, 8.829], [10.496, 5.202, 7.158], [10.708, 0.808, 1.718], [8.892, 8.073, 0.845], [2.351, 6.596, 6.343], [0.713, 8.692, 0.257], [8.799, 2.41, 8.136], [7.547, 8.428, 3.417], [4.165, 7.827, 4.799], [7.323, 0.165, 8.014]], "Sn": [[5.47, 9.841, 0.541], [3.455, 5.751, 4.897], [5.228, 1.9, 2.977], [7.802, 4.437, 2.034], [4.03, 7.325, 9.784], [1.098, 0.229, 6.261], [9.927, 1.631, 3.434], [9.164, 5.581, 5.536], [1.018, 3.868, 9.871], [4.039, 5.279, 1.381], [0.655, 4.444, 2.86], [5.449, 0.697, 7.487], [6.214, 3.74, 5.295], [8.035, 3.825, 9.465], [5.407, 2.399, 10.672], [1.831, 1.612, 1.727], [8.454, 1.167, 6.557], [9.419, 10.04, 1.269], [3.338, 8.356, 6.766]]}}, "structure_relaxed_by_dft": {"cubic_cell_side_angstrom": 10.786, "positions_angstrom": {"Ga": [[8.024, 10.008, 9.357], [1.044, 6.377, 7.91], [9.185, 7.411, 3.224], [0.731, 9.153, 4.021], [3.068, 2.282, 5.653], [0.867, 3.996, 6.342], [7.396, 10.164, 3.958], [6.338, 6.193, 7.317], [2.384, 8.99, 1.066], [10.12, 1.52, 9.09]], "In": [[8.936, 8.478, 6.708], [0.632, 9.271, 9.074], [10.536, 6.811, 0.51], [5.883, 7.247, 3.323], [4.088, 3.979, 8.341], [7.568, 7.03, 10.321], [3.874, 9.949, 3.945], [2.919, 0.842, 9.343]], "O": [[4.306, 5.318, 10.073], [7.456, 10.202, 0.29], [8.192, 10.138, 5.622], [0.068, 0.068, 4.519], [8.637, 5.428, 0.394], [5.129, 4.832, 6.74], [1.212, 2.202, 6.439], [3.435, 1.005, 2.724], [1.602, 9.056, 5.699], [7.228, 3.199, 0.455], [4.55, 2.808, 4.617], [2.039, 10.338, 7.987], [1.562, 3.634, 1.044], [2.847, 0.51, 5.247], [4.871, 7.279, 7.875], [5.074, 0.499, 9.521], [8.421, 0.352, 2.749], [5.759, 0.209, 4.016], [8.161, 8.345, 8.707], [10.661, 7.892, 7.795], [9.203, 2.266, 5.125], [2.378, 7.73, 8.613], [0.012, 4.647, 4.75], [2.704, 5.26, 3.032], [3.08, 7.009, 0.841], [6.121, 3.061, 8.9], [1.992, 4.473, 8.164], [4.683, 9.829, 6.684], [4.967, 8.953, 2.297], [6.851, 3.139, 3.362], [2.199, 9.179, 2.884], [6.533, 1.852, 6.196], [10.748, 6.261, 2.442], [10.212, 8.893, 2.761], [2.183, 0.209, 0.418], [9.886, 3.245, 10.127], [3.506, 2.749, 10.024], [9.591, 3.465, 2.447], [1.104, 2.511, 3.407], [1.094, 1.931, 9.27], [10.15, 0.204, 7.436], [5.63, 0.955, 1.229], [3.883, 1.996, 7.393], [4.598, 3.355, 1.571], [6.009, 5.845, 1.678], [0.633, 5.824, 9.79], [7.801, 4.337, 6.224], [7.589, 6.942, 6.2], [9.759, 10.629, 9.987], [8.205, 5.789, 3.533], [3.665, 9.264, 10.477], [2.583, 4.091, 5.576], [5.335, 5.435, 4.269], [9.903, 7.458, 5.004], [5.821, 8.013, 10.46], [7.311, 5.587, 8.81], [10.452, 5.196, 7.169], [10.707, 0.807, 1.717], [8.89, 8.072, 0.82], [2.34, 6.58, 6.345], [0.717, 8.689, 0.261], [8.803, 2.42, 8.112], [7.545, 8.42, 3.389], [4.161, 7.807, 4.805], [7.316, 0.184, 8.01]], "Sn": [[5.465, 9.824, 0.548], [3.464, 5.737, 4.911], [5.222, 1.9, 2.971], [7.805, 4.424, 2.025], [4.024, 7.32, 9.776], [1.094, 0.221, 6.259], [9.924, 1.633, 3.435], [9.151, 5.588, 5.528], [1.037, 3.853, 9.866], [4.034, 5.274, 1.381], [0.665, 4.445, 2.866], [5.442, 0.696, 7.467], [6.211, 3.734, 5.277], [8.035, 3.824, 9.439], [5.408, 2.399, 10.654], [1.832, 1.609, 1.734], [8.447, 1.171, 6.546], [9.407, 10.04, 1.266], [3.332, 8.341, 6.763]]}}, "run_times": ["r²SCAN response to a field in our DFT code, 4 runs (97 to 102 atoms): 25 to 30 s each on one H100."]}